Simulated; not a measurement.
{"formula": "RbLaTiS4", "space_group": "P2_1/m", "property": "refractive index and optical absorption", "method": {"name": "r²SCAN+rVV10 by independent particles, moved to HSE06's gap, without excitons, local fields, phonons or spin–orbit coupling", "program": "dft", "known_error": "In our tests on 54 crystals with direct gaps over 1.2 eV, it missed the refractive index measured below the gap by 3% on average, while Abbe numbers were about a quarter too high, and absorption near the edge was often only half the measured."}, "notes": ["r²SCAN+rVV10 misplaces the f levels of La, so the transitions from or to them are unreliable.", "The onsets share the error of HSE06's gap. In our tests on 150 semiconductors to which it gave 1 to 4 eV, HSE06 missed the measured gap by 0.3 eV on average, and was up to about 1 eV too narrow in ionic ones.", "Coordinates of k are in the reciprocal axes of the conventional cell.", "The remaining notes are on the crystal's structure and ground state.", "The gap in r²SCAN+rVV10 is typically 20 to 30% too narrow, by our tests."], "values": {"refractive_index_at_long_wavelengths": 2.26, "electronic_permittivity": 5.12, "refractive_index_at_589_nm": 2.41, "refractive_index_at_589_nm_by_polarisation": {"perpendicular to the ab plane": 2.32, "along b": 2.4, "along a": 2.49}, "birefringence_at_long_wavelengths": 0.129, "birefringence_at_589_nm": 0.165, "abbe_number": 11, "onset_of_direct_absorption_at_1_per_μm_eV": 3.33, "onset_above_band_gap_eV": 0.2, "onset_of_direct_absorption_at_10_per_μm_eV": 3.53, "direct_absorption_at_589_nm_per_μm": 0, "efficiency_of_an_ideal_solar_cell_0.5_μm_thick_by_direct_absorption_percent": 2.1}, "structure": {"cell": {"a": 6.837, "b": 6.68, "c": 8.998, "beta": 108.36}, "sites": [["Rb", "2e", 0.2229, 0.25, 0.4353], ["La", "2e", 0.2707, 0.25, 0.9479], ["Ti", "2e", 0.7152, 0.25, 0.8169], ["S", "2e", 0.9141, 0.25, 0.0671], ["S", "2e", 0.9181, 0.25, 0.6642], ["S", "4f", 0.5076, 0.007, 0.2167]], "relaxed_in": "r²SCAN+rVV10", "starting_structure": "a calculated one from the Alexandria database"}, "ground_state": {"method": "r²SCAN+rVV10", "program": "dft", "energy_above_hull_meV_per_atom": 12, "magnetic_order": "none"}, "notes_on_the_results": {"notes": ["Every transition is moved up by 0.68 eV, which makes the least direct gap 3.19 eV, as in HSE06. The band gap in HSE06 is 3.13 eV, and without phonons nothing is absorbed between the two.", "The transition across r²SCAN+rVV10's least direct gap, at a point near k = (0.29, 0, 0.07), is weak: its Kane energy 2|p|²/m is 0.03 eV, as a mean over polarisations. The first transition at that point whose mean Kane energy is 1 eV or more lies 1.76 eV higher.", "Some polarisation reaches 1 per μm at 3.28 eV, and at 3.58 eV all of them do, a spread of 0.30 eV. The first polarisation lies along b and the last at 35° from c, 90° apart.", "Up to 10 eV, the mean ε₂, smoothed by 0.1 eV, has peaks of 7.1 at 4.4 eV and 5.1 at 7.9 eV.", "Sunlight (AM1.5G) offers 1.2 mA/cm² above the band gap of 3.13 eV, of which a film 500 nm thick on a mirror, with no reflection at its front, absorbs 0.8 by direct transitions. With only the radiative loss of a perfect absorber with that gap, a film's efficiency would be 2.1%."]}, "run_times": {"this_property": ["HSE06 single point with band energies (14 atoms, 24 k-points, bands at 7 k-points): 15 s on 16 vCPUs (AMD EPYC).", "r²SCAN+rVV10 single point with independent-particle optics (14 atoms, 48 k-points, 160 bands, k·p interpolation between the k-points): 1.9 min on 4 vCPUs (AMD EPYC).", "r²SCAN+rVV10 single point with independent-particle optics (14 atoms, 48 k-points, 1 k-point for the optics, 64 empty bands): 24 s on 4 vCPUs (AMD EPYC).", "Together these used 13 vCPU-minutes."]}}